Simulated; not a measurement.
{"formula": "Rb2HoBiSe4", "space_group": "P2/m", "property": "band gap", "method": {"name": "HSE06, without phonons or spin–orbit coupling, but for the values that name the coupling", "program": "Our DFT code (and our DFT code for the ground state's spin–orbit coupling)", "known_error": "In our tests on 56 compounds of Tl, Pb or Bi, HSE06 without spin–orbit coupling missed the measured gap by 0.5 eV on average, and was usually too wide."}, "notes": ["Real 4f levels can lie within the gap, and absorb light below it.", "In our tests on 16 gaps under 4 eV, HSE06 with the coupling was 0.2 eV narrower than measured on average, and it can be 1 eV narrower in an ionic crystal.", "Coordinates of k are in the reciprocal axes of the conventional cell.", "The remaining notes are on the crystal's structure and ground state.", "Ho is calculated as trivalent, with its 4f electrons held in the core, so their moment and levels are left out. Its PAW file is pslibrary's, regenerated with an added f projector that was set by agreement with VASP."], "structure": {"cell": {"a": 7.367, "b": 4.222, "c": 8.255, "beta": 107.02}, "sites": [["Rb", "1a", 0, 0, 0], ["Rb", "1e", 0.5, 0.5, 0], ["Ho", "1f", 0, 0.5, 0.5], ["Bi", "1g", 0.5, 0, 0.5], ["Se", "2m", 0.225, 0, 0.6979], ["Se", "2n", 0.2576, 0.5, 0.2978]], "relaxed_in": "r²SCAN+rVV10", "starting_structure": "a calculated one from the Alexandria database"}, "values": {"band_gap_eV": 2.43, "gap_type": "indirect", "valence_top_at": "zone-boundary point k = (0, 0.5, 0.5)", "conduction_bottom_at": "zone-boundary point k = (0, 0, 0.5)", "least_direct_gap_eV": 2.57, "least_direct_gap_at": "zone-boundary point k = (0.5, 0, 0)", "band_gap_with_spin_orbit_eV": 1.92, "least_direct_gap_with_spin_orbit_eV": 2.02}, "ground_state": {"method": "r²SCAN+rVV10", "program": "Our DFT code, and our DFT code for spin–orbit coupling", "energy_above_hull_meV_per_atom": 1, "band_gap_eV": 2.15, "band_gap_with_spin_orbit_eV": 1.65, "magnetic_order_without_4f_moments": "none"}, "notes_on_the_results": {"notes": ["The gap with spin–orbit coupling is HSE06's, less the 0.51 eV that the coupling takes from the gap in r²SCAN+rVV10 on this structure. That is only an estimate. The least direct gap with it is estimated in the same way. HSE06 itself wasn't run with the coupling, which the build that ran it can't add with 4f electrons in the core.", "The remaining notes are on the crystal's structure and ground state.", "The earlier builds can't add it with PAW files that hold 4f electrons in the core. The two runs' gaps are 1.64 eV with the coupling and 2.15 eV without it, and the gap that is given adds that change to the ground state's own."]}, "run_times": {"this_property": ["Our DFT code, HSE06 single point with band energies (8 atoms, 48 k-points, bands at 6 k-points): 98 s on 16 vCPUs (Intel Xeon)."]}}